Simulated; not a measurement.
{"formula": "Na3Ca(CO3)(PO4)", "space_group": "P2_1/m", "property": "spin–orbit splittings at the band edges", "method": {"name": "r²SCAN with spin–orbit coupling", "program": "dft", "known_error": "In our tests on 11 semiconductors with no atom heavier than tellurium, r²SCAN's split-off energies were typically 5% under the measured ones (in Carrier and Wei, arXiv:cond-mat/0403409), while its gaps are usually too narrow, and its spin splittings have had only one test against measurement (Sakano et al., arXiv:1205.3005)."}, "notes": ["The bands, and so the gap, were made self-consistent with spin–orbit coupling, with no atom moved.", "The crystal has an inversion, which with time reversal keeps every level twofold, so no band's spins are split.", "Coordinates of k are in the reciprocal axes of the conventional cell.", "The remaining notes are on the crystal's structure and ground state.", "The gap in r²SCAN is typically 20 to 30% too narrow, by our tests."], "caution": "The crystal's structure or ground state is in some doubt; see the notes after the results.", "values": {"r²SCAN_gap_without_the_coupling_eV": 5.01, "r²SCAN_gap_with_the_coupling_eV": 5.01, "valence_top_at": "zone-boundary point k = (0, 0, 0.5)", "conduction_bottom_at": "Γ", "valence_spin_splitting_meV": 0, "valence_spin_splitting_coefficient_α_eV_Å": 0, "conduction_spin_splitting_meV": 0, "conduction_spin_splitting_coefficient_α_eV_Å": 0}, "structure": {"cell": {"a": 5.075, "b": 6.999, "c": 9.154, "beta": 90.54}, "sites": [["Na", "2e", 0.2394, 0.25, 0.4165], ["Na", "4f", 0.2405, 0.5018, 0.7503], ["Ca", "2e", 0.7665, 0.25, 0.8681], ["C", "2e", 0.7413, 0.25, 0.5611], ["P", "2e", 0.311, 0.25, 0.0965], ["O", "2e", 0.2234, 0.25, 0.9335], ["O", "2e", 0.5282, 0.25, 0.637], ["O", "2e", 0.6155, 0.25, 0.0994], ["O", "2e", 0.7286, 0.25, 0.4209], ["O", "2e", 0.9678, 0.25, 0.6266], ["O", "4f", 0.2113, 0.0724, 0.1789]], "relaxed_in": "r²SCAN", "starting_structure": "a calculated one from the Materials Project"}, "ground_state": {"method": "r²SCAN", "program": "dft", "energy_above_hull_meV_per_atom": 0, "magnetic_order": "none"}, "notes_on_the_results": {"notes": ["Without the coupling, neither edge is a threefold level that lies clear of the other bands, so no split-off energy is given.", "The remaining notes are on the crystal's structure and ground state.", "Learned potentials relaxed some other structures of this formula and put them higher, and DFT didn't calculate them, so one may still be lower."]}, "run_times": {"this_property": ["r²SCAN+SOC single point with band energies (26 atoms, 36 k-points, with a search for the band edges over many further k-points): 26 s on 16 vCPUs (Intel Xeon)."]}}